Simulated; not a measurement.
{"formula": "Cs2KHgCl5", "space_group": "Cmc2_1", "property": "Bader charges", "method": {"name": "r²SCAN+rVV10, with Bader's analysis of the density", "program": "our DFT code", "known_error": "In our tests on over 100 crystals, our DFT code's and VASP's mean charges of an element differed by 0.01 e in the median, and by about 0.3 e at most, in perchlorates, where our DFT code's match a calculation with all the electrons."}, "notes": ["Sites are numbered by element in the order of the structure's list, and are given only where an element's atoms differ by 0.05 e or more.", "A Bader charge is not an oxidation state: in a salt it's usually smaller, and in an alloy it also counts how the atoms share the space.", "Our own script averages the atoms' charges, and gives any maximum of the density on a bond between two like atoms of a non-metal or metalloid to those atoms.", "The values leave out spin–orbit coupling.", "The remaining notes are on the crystal's structure and ground state.", "The gap of a halide in r²SCAN+rVV10 is typically 25 to 35% too narrow, by our tests."], "values": {"mean_charges_e": {"Cs": 0.86, "K": 0.85, "Hg": 0.91, "Cl": -0.7}, "charges_of_unlike_sites_e": {"Cl1": -0.57, "Cl2": -0.84, "Cl3": -0.72, "Cl4": -0.72, "Cl5": -0.64}, "mean_basin_volumes_Å3": {"Cs": 37.6, "K": 21.4, "Hg": 23.0, "Cl": 34.8}}, "structure": {"cell": {"a": 4.589, "b": 18.567, "c": 13.896}, "sites": [["Cs", "4a", 0, 0.105, 0], ["Cs", "4a", 0, 0.1534, 0.3804], ["K", "4a", 0, 0.2105, 0.6767], ["Hg", "4a", 0, 0.4791, 0.2526], ["Cl", "4a", 0, 0.042, 0.6638], ["Cl", "4a", 0, 0.2816, 0.0357], ["Cl", "4a", 0, 0.3414, 0.314], ["Cl", "4a", 0, 0.3832, 0.6922], ["Cl", "4a", 0, 0.4792, 0.9262]], "relaxed_in": "r²SCAN+rVV10", "starting_structure": "a calculated one from the Alexandria database"}, "ground_state": {"method": "r²SCAN+rVV10", "program": "our DFT code", "energy_above_hull_meV_per_atom": 37, "magnetic_order": "none"}, "run_times": {"this_property": ["Our DFT code, r²SCAN+rVV10 single point with Bader charges (18 atoms, 80 k-points): 24 s on 16 vCPUs (Intel Xeon)."]}}